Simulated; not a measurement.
{"formula": "C14H15BrN2O", "space_group": "P2_1", "property": "band gap under pressure", "method": {"name": "r²SCAN+rVV10, from cells of slightly less and more volume with the shape and atoms relaxed, at 0 K", "program": "dft", "known_error": "In our tests of r²SCAN on nine mostly stiff crystals without moments, the gap's dE/d ln V was on average 1.0 eV from the measured one and its dE/dP 7 meV per GPa, though a soft crystal's error per GPa can be many times that."}, "notes": ["Its molecules, chains or layers are only weakly bound to one another, so the modulus, and any slope per GPa, is rough.", "The remaining notes are on the crystal's structure and ground state.", "In a crystal of molecules, the gap in r²SCAN+rVV10 was typically 35 to 45% narrower than by G₀W₀ in our tests."], "structure": {"cell": {"a": 9.146, "b": 5.888, "c": 12.115, "beta": 98.83}, "sites": [["C", "2a", 0.0377, 0, 0.1794], ["C", "2a", 0.0544, 0.2575, 0.6601], ["C", "2a", 0.0744, 0.3435, 0.7835], ["C", "2a", 0.0737, 0.2115, 0.2291], ["C", "2a", 0.0879, 0.8023, 0.4184], ["C", "2a", 0.1096, 0.9338, 0.0908], ["C", "2a", 0.1763, 0.3532, 0.1906], ["C", "2a", 0.2146, 0.0717, 0.0525], ["C", "2a", 0.2243, 0.4454, 0.7586], ["C", "2a", 0.2453, 0.2816, 0.1023], ["C", "2a", 0.2583, 0.6823, 0.7847], ["C", "2a", 0.295, 0.2985, 0.5819], ["C", "2a", 0.4241, 0.4563, 0.5884], ["C", "2a", 0.448, 0.9196, 0.3456], ["H", "2a", 0.0219, 0.2683, 0.299], ["H", "2a", 0.0849, 0.0789, 0.6563], ["H", "2a", 0.0831, 0.7712, 0.0503], ["H", "2a", 0.095, 0.2036, 0.8425], ["H", "2a", 0.1067, 0.6401, 0.5633], ["H", "2a", 0.1282, 0.9735, 0.4056], ["H", "2a", 0.1733, 0.6824, 0.4003], ["H", "2a", 0.2022, 0.5177, 0.2287], ["H", "2a", 0.2448, 0.2662, 0.4954], ["H", "2a", 0.2695, 0.016, 0.984], ["H", "2a", 0.3171, 0.3388, 0.7958], ["H", "2a", 0.3292, 0.135, 0.6215], ["H", "2a", 0.3578, 0.0406, 0.3385], ["H", "2a", 0.4075, 0.6126, 0.5401], ["H", "2a", 0.4304, 0.7668, 0.2949], ["O", "2a", 0.0632, 0.7845, 0.5303], ["N", "2a", 0.1798, 0.4043, 0.6373], ["N", "2a", 0.2794, 0.8737, 0.8005], ["Br", "2a", 0.3824, 0.4786, 0.0475]], "relaxed_in": "r²SCAN+rVV10", "starting_structure": "a measured one from the Crystallography Open Database"}, "values": {"gap_slope_with_pressure_meV_per_GPa": -163, "gap_slope_with_log_volume_eV": 1.65, "least_direct_gap_slope_with_log_volume_eV": 1.53, "hydrostatic_bulk_modulus_GPa": 10.1}, "ground_state": {"method": "r²SCAN+rVV10", "program": "dft", "energy_above_hull_meV_per_atom": 293, "band_gap_eV": 4.01, "magnetic_order": "none"}, "notes_on_the_results": {"notes": ["With 2% less and more volume (steps of 0.02 in ln V), and the shape and atoms relaxed, the pressure changes by +0.22 and −0.18 GPa, which is a bulk modulus of 10.1 GPa. Each 1% of volume changes a by 0.50%, b by 0.28% and c by 0.23%, and the angles too.", "The r²SCAN+rVV10 gap changes by −34 meV when squeezed and by +32 meV when stretched, so dE/d ln V is 1.65 eV and dE/dP is −162.9 meV per GPa.", "The least direct gap changes by −31 meV when squeezed and by +30 meV when stretched, so its dE/d ln V is 1.53 eV and its dE/dP is −151.7 meV per GPa.", "The remaining notes are on the crystal's structure and ground state.", "Its volume ends 5% smaller than in the measured structure from which it began. The calculation leaves out thermal and zero-point expansion."]}, "run_times": {"this_property": ["r²SCAN+rVV10 relaxation in a fixed cell, 9 runs (66 atoms, 60 k-points): from 52 s (2 steps) to 4.1 min (12 steps) on 16 vCPUs (Intel Xeon), summing to 20 min.", "r²SCAN+rVV10 single point with band energies, 3 runs (66 atoms, 18 k-points, bands at 30 k-points): 25 to 39 s each on 16 vCPUs (Intel Xeon), summing to 93 s.", "Together these used 5.8 vCPU-hours."]}}